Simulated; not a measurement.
{"formula": "La2B4O9", "space_group": "P-1", "property": "band gap", "method": {"name": "HSE06, without phonons or spin–orbit coupling, but for the values that name the coupling", "program": "dft"}, "notes": ["HSE06's band edges were sought on its k-mesh, at points where the ground state's bands lie at or near their edges, and where its own levels pointed to a narrower gap. So a place that symmetry doesn't fix is usually taken from those bands, and is only rough.", "Coordinates of k are in the reciprocal axes of the conventional cell."], "structure": {"cell": {"a": 6.348, "b": 6.722, "c": 7.707, "alpha": 101.7, "beta": 96.57, "gamma": 102.61}, "sites": [["La", "2i", 0.0414, 0.0936, 0.2811], ["La", "2i", 0.3853, 0.679, 0.3565], ["B", "2i", 0.1291, 0.3574, 0.6579], ["B", "2i", 0.1632, 0.6689, 0.9239], ["B", "2i", 0.2233, 0.3352, 0.9804], ["B", "2i", 0.4928, 0.1568, 0.1824], ["O", "2i", 0.008, 0.7734, 0.0132], ["O", "2i", 0.0485, 0.5327, 0.7508], ["O", "2i", 0.0676, 0.8102, 0.4337], ["O", "2i", 0.257, 0.2675, 0.7957], ["O", "2i", 0.2688, 0.5605, 0.0341], ["O", "2i", 0.2764, 0.4061, 0.5319], ["O", "2i", 0.3181, 0.8494, 0.8849], ["O", "2i", 0.353, 0.2763, 0.1308], ["O", "2i", 0.4389, 0.0586, 0.3161]], "relaxed_in": "r²SCAN", "starting_structure": "a calculated one from the Materials Project"}, "values": {"band_gap_eV": 6.89, "gap_type": "indirect, but nearly direct", "valence_top_at": "near k = (0.37, 0.31, −0.12)", "conduction_bottom_at": "zone-boundary point k = (0.5, −0.5, 0)", "least_direct_gap_eV": 6.91, "least_direct_gap_at": "zone-boundary point k = (0.5, −0.5, 0)", "band_gap_with_spin_orbit_eV": 6.88}, "ground_state": {"method": "r²SCAN", "program": "dft", "energy_above_hull_meV_per_atom": 5, "band_gap_eV": 5.29, "magnetic_order": "none"}, "notes_on_the_results": {"notes": ["The gap with spin–orbit coupling is HSE06's, less the 0.01 eV that the coupling takes from the gap in r²SCAN on this structure."], "on_the_method": {"known_error": "In our tests on 19 crystals other than halides to which it gave over 6 eV, HSE06 missed the measured gap, mostly an edge of absorption, by 0.65 eV on average, and was usually too narrow."}}, "run_times": {"this_property": ["HSE06 single point with band energies (30 atoms, 18 k-points, bands at 9 k-points): 30 s on 16 vCPUs (AMD EPYC).", "r²SCAN+SOC single point with band energies (30 atoms, 36 k-points, with a search for the band edges over many further k-points): 28 s on 16 vCPUs (AMD EPYC).", "Together these used 15 vCPU-minutes.", "Of these, the runs added for a study of the band edges with spin–orbit coupling (methods run: r²SCAN+SOC) used 7.5 vCPU-minutes.", "A calculation may also rest on runs that weren't added for it."]}}